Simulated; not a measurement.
{"series": "Ions by the loss of Cl from SnCl₃₋ₙBrₙ, in the gas", "what_changes": "the number of Cl ligands that Br replaces, n", "about": "These values are gathered from the members' own records, and the series may have further members that aren't given here. A pair of members is compared in the methods that have both. The methods disagree on it if two put it in opposite orders, each by more than any stated margin, and it's otherwise too close to tell if one is within that margin. Signs are counted likewise. A percentage is null where the mean size is within the margin. Agreement between methods doesn't show that they're right.", "quantities": [{"quantity": "the threshold at 0 K of dissociative attachment, with the electron on what is lost, in eV", "methods_and_checks": ["A threshold is the least energy that an electron has to bring for the parts at rest, with no barrier or resonance calculated, and a negative one means that the step gives out energy. Single points in PySCF, in a triple-zeta basis with diffuse functions (quadruple zeta for CCSD(T)), on ωB97X-D3(BJ) structures, with a shared spin–orbit shift and, unless the value is vertical, zero-point energy. A member may never have been made. Each ion has the lowest form that any start reached. Other isomers weren't searched for, and may lie lower. Thresholds of attachment aren't checked against measurements."], "members": [{"member": "e⁻ + SnCl3 → SnCl2 + Cl⁻", "ωB97M-V": -1.74, "PBE0-D3(BJ)": -1.61, "r²SCAN-D4": -1.56, "B2GP-PLYP-D3(BJ)": -1.77, "CCSD(T)": -1.76}, {"member": "e⁻ + SnCl2Br → SnClBr + Cl⁻", "ωB97M-V": -1.68, "PBE0-D3(BJ)": -1.56, "r²SCAN-D4": -1.51, "B2GP-PLYP-D3(BJ)": -1.72, "CCSD(T)": -1.7}, {"member": "e⁻ + SnClBr2 → SnBr2 + Cl⁻", "ωB97M-V": -1.63, "PBE0-D3(BJ)": -1.51, "r²SCAN-D4": -1.46, "B2GP-PLYP-D3(BJ)": -1.67, "CCSD(T)": -1.65}], "agreement": {"margin": 0.05, "all methods": {"on_each_member's_sign": {"agree": 3, "disagree": 0}, "on_each_pair's_order": {"agree": 1, "disagree": 0, "too_close_to_tell": 2}}, "PBE0-D3(BJ) against ωB97M-V": {"on_each_member's_sign": {"agree": 3, "disagree": 0}, "on_each_pair's_order": {"agree": 1, "disagree": 0, "too_close_to_tell": 2}, "mean_difference": 0.123, "mean_absolute_difference_as_percent_of_the_mean_size": 7.3, "mean_absolute_difference_in_changes_between_members_as_percent_of_their_mean_size": 9.1}, "r²SCAN-D4 against ωB97M-V": {"on_each_member's_sign": {"agree": 3, "disagree": 0}, "on_each_pair's_order": {"agree": 1, "disagree": 0, "too_close_to_tell": 2}, "mean_difference": 0.173, "mean_absolute_difference_as_percent_of_the_mean_size": 10.3, "mean_absolute_difference_in_changes_between_members_as_percent_of_their_mean_size": 9.1}, "B2GP-PLYP-D3(BJ) against ωB97M-V": {"on_each_member's_sign": {"agree": 3, "disagree": 0}, "on_each_pair's_order": {"agree": 1, "disagree": 0, "too_close_to_tell": 2}, "mean_difference": -0.0367, "mean_absolute_difference_as_percent_of_the_mean_size": 2.2, "mean_absolute_difference_in_changes_between_members_as_percent_of_their_mean_size": 9.1}, "CCSD(T) against ωB97M-V": {"on_each_member's_sign": {"agree": 3, "disagree": 0}, "on_each_pair's_order": {"agree": 2, "disagree": 0, "too_close_to_tell": 1}, "mean_difference": -0.02, "mean_absolute_difference_as_percent_of_the_mean_size": 1.2, "mean_absolute_difference_in_changes_between_members_as_percent_of_their_mean_size": 0.0}}}, {"quantity": "the threshold at 0 K of dissociative ionisation, in eV", "methods_and_checks": ["A threshold is the least energy that an electron has to bring for the parts at rest, with no barrier or resonance calculated, and a negative one means that the step gives out energy. Single points in PySCF, in a triple-zeta basis with diffuse functions (quadruple zeta for CCSD(T)), on ωB97X-D3(BJ) structures, with a shared spin–orbit shift and, unless the value is vertical, zero-point energy. A member may never have been made. Each ion has the lowest form that any start reached. Other isomers weren't searched for, and may lie lower. The check that follows covers only the members that are marked as within it. On 16 measured thresholds of dissociative ionisation (of halomethanes, three hydrides and three carbonyls), ωB97M-V is off by a mean of 0.25 eV (2.1%), which passes the limit of 3% that was set beforehand, as do its trends."], "members": [{"member": "e⁻ + SnCl3 → SnCl2⁺ + Cl + 2 e⁻", "ωB97M-V": 11.79, "PBE0-D3(BJ)": 11.76, "r²SCAN-D4": 11.83, "B2GP-PLYP-D3(BJ)": 11.71, "CCSD(T)": 11.77}, {"member": "e⁻ + SnCl2Br → SnClBr⁺ + Cl + 2 e⁻", "ωB97M-V": 11.6, "PBE0-D3(BJ)": 11.56, "r²SCAN-D4": 11.64, "B2GP-PLYP-D3(BJ)": 11.51, "CCSD(T)": 11.57}, {"member": "e⁻ + SnClBr2 → SnBr2⁺ + Cl + 2 e⁻", "ωB97M-V": 11.44, "PBE0-D3(BJ)": 11.39, "r²SCAN-D4": 11.47, "B2GP-PLYP-D3(BJ)": 11.33, "CCSD(T)": 11.4}], "agreement": {"margin": 0.05, "all methods": {"on_each_member's_sign": {"agree": 3, "disagree": 0}, "on_each_pair's_order": {"agree": 3, "disagree": 0}}, "PBE0-D3(BJ) against ωB97M-V": {"on_each_member's_sign": {"agree": 3, "disagree": 0}, "on_each_pair's_order": {"agree": 3, "disagree": 0}, "mean_difference": -0.04, "mean_absolute_difference_as_percent_of_the_mean_size": 0.3, "mean_absolute_difference_in_changes_between_members_as_percent_of_their_mean_size": 5.7}, "r²SCAN-D4 against ωB97M-V": {"on_each_member's_sign": {"agree": 3, "disagree": 0}, "on_each_pair's_order": {"agree": 3, "disagree": 0}, "mean_difference": 0.0367, "mean_absolute_difference_as_percent_of_the_mean_size": 0.3, "mean_absolute_difference_in_changes_between_members_as_percent_of_their_mean_size": 2.9}, "B2GP-PLYP-D3(BJ) against ωB97M-V": {"on_each_member's_sign": {"agree": 3, "disagree": 0}, "on_each_pair's_order": {"agree": 3, "disagree": 0}, "mean_difference": -0.0933, "mean_absolute_difference_as_percent_of_the_mean_size": 0.8, "mean_absolute_difference_in_changes_between_members_as_percent_of_their_mean_size": 8.6}, "CCSD(T) against ωB97M-V": {"on_each_member's_sign": {"agree": 3, "disagree": 0}, "on_each_pair's_order": {"agree": 3, "disagree": 0}, "mean_difference": -0.03, "mean_absolute_difference_as_percent_of_the_mean_size": 0.3, "mean_absolute_difference_in_changes_between_members_as_percent_of_their_mean_size": 5.7}}}, {"quantity": "the threshold at 0 K of dissociative attachment, with the electron on what remains, in eV", "methods_and_checks": ["A threshold is the least energy that an electron has to bring for the parts at rest, with no barrier or resonance calculated, and a negative one means that the step gives out energy. Single points in PySCF, in a triple-zeta basis with diffuse functions (quadruple zeta for CCSD(T)), on ωB97X-D3(BJ) structures, with a shared spin–orbit shift and, unless the value is vertical, zero-point energy. A member may never have been made. Each ion has the lowest form that any start reached. Other isomers weren't searched for, and may lie lower. Thresholds of attachment aren't checked against measurements."], "members": [{"member": "e⁻ + SnCl3 → SnCl2⁻ + Cl", "ωB97M-V": 0.25, "PBE0-D3(BJ)": 0.3, "r²SCAN-D4": 0.36, "B2GP-PLYP-D3(BJ)": 0.18, "CCSD(T)": 0.19}, {"member": "e⁻ + SnCl2Br → SnClBr⁻ + Cl", "ωB97M-V": 0.24, "PBE0-D3(BJ)": 0.29, "r²SCAN-D4": 0.35, "B2GP-PLYP-D3(BJ)": 0.17, "CCSD(T)": 0.17}, {"member": "e⁻ + SnClBr2 → SnBr2⁻ + Cl", "ωB97M-V": 0.22, "PBE0-D3(BJ)": 0.28, "r²SCAN-D4": 0.34, "B2GP-PLYP-D3(BJ)": 0.16, "CCSD(T)": 0.15}], "agreement": {"margin": 0.05, "all methods": {"on_each_member's_sign": {"agree": 3, "disagree": 0}, "on_each_pair's_order": {"agree": 0, "disagree": 0, "too_close_to_tell": 3}}, "PBE0-D3(BJ) against ωB97M-V": {"on_each_member's_sign": {"agree": 3, "disagree": 0}, "on_each_pair's_order": {"agree": 0, "disagree": 0, "too_close_to_tell": 3}, "mean_difference": 0.0533, "mean_absolute_difference_as_percent_of_the_mean_size": 22.5, "mean_absolute_difference_in_changes_between_members_as_percent_of_their_mean_size": null}, "r²SCAN-D4 against ωB97M-V": {"on_each_member's_sign": {"agree": 3, "disagree": 0}, "on_each_pair's_order": {"agree": 0, "disagree": 0, "too_close_to_tell": 3}, "mean_difference": 0.113, "mean_absolute_difference_as_percent_of_the_mean_size": 47.9, "mean_absolute_difference_in_changes_between_members_as_percent_of_their_mean_size": null}, "B2GP-PLYP-D3(BJ) against ωB97M-V": {"on_each_member's_sign": {"agree": 3, "disagree": 0}, "on_each_pair's_order": {"agree": 0, "disagree": 0, "too_close_to_tell": 3}, "mean_difference": -0.0667, "mean_absolute_difference_as_percent_of_the_mean_size": 28.2, "mean_absolute_difference_in_changes_between_members_as_percent_of_their_mean_size": null}, "CCSD(T) against ωB97M-V": {"on_each_member's_sign": {"agree": 3, "disagree": 0}, "on_each_pair's_order": {"agree": 0, "disagree": 0, "too_close_to_tell": 3}, "mean_difference": -0.0667, "mean_absolute_difference_as_percent_of_the_mean_size": 28.2, "mean_absolute_difference_in_changes_between_members_as_percent_of_their_mean_size": null}}}]}